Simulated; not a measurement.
{"fragment": "AlI", "formula": "AlI", "face": "Ni₂Al₃(10-11)", "about": "Part of a network of reactions for the thermal atomic layer deposition of Ni2Al3 on itself. The slab was cut from the crystal at rev-vdW-DF2's lattice (a = 4.023, c = 4.895 Å), and is 8.5 Å thick, with its lowest 56% of atoms held and Al outermost. In rev-vdW-DF2 it had the lowest surface energy of 27 endings of 9 low-index faces that aren't polar, each in its smallest cell, at chemical potentials midway between those of the film's equilibria with its two neighbouring solids. In rev-vdW-DF2's tests of this slab with Cl, CO and an adatom, a finer k-mesh than the energies' moved an energy of adsorption by up to 0.01 eV (0.9%), a wider cell (where the site was the same) by 0.01 eV (0.9%), and more held layers by 0.04 eV (2.9%), where the percentages are of those energies' mean size.", "method": "Plane-wave PAW DFT. rev-vdW-DF2 made the structures and vibrations, from starts that learned potentials proposed, and r²SCAN+rVV10, optB88-vdW and RPBE are single points on those structures. optB88-vdW is close kin to rev-vdW-DF2, so their agreement shows little, and RPBE has no dispersion, so it binds large fragments too weakly. A star marks what is adsorbed. Each fragment is alone in its cell on a clean face, where a film that grows is crowded and rough. Energies are electronic, with no zero-point energy unless they say so. The slab is Al60Ni30, with its lowest 50 atoms held, in a cell of 1.21 nm² by 25 Å, with a dipole correction. Its k-mesh is 2×2 shifted for structures and 3×3 for energies, which are extrapolated from a Gaussian smearing of 0.2 eV. Each energy had a search for lower electronic states. rev-vdW-DF2's also tested for a magnet, and the other methods have spin only where it found one. Free molecules and solids were relaxed in rev-vdW-DF2 too, in cells and meshes of their own, and each method has one cutoff for them and the slab. Atoms count as bonded within 1.22 times the sum of their covalent radii plus 0.1 Å, and hollows of different stacking aren't told apart. Wavenumbers are with the slab held still, so by the reduced mass the stretch of a bond to one of its atoms is too low, by up to about half where that atom is much the lighter.", "search": "The learned potential PET-MAD relaxed 40 starts, which were made by docking it at random sites. It then tried 16 changes to the lowest. Another learned potential relaxed 48 more starts. DFT relaxed 5 of the proposed structures.", "known_errors": ["Against 9 binding energies of H, O and small molecules on Ru, Rh and Ir, derived from measurements, the mean absolute error was 0.33 eV (29% of the mean size) in rev-vdW-DF2, 0.49 (43%) in r²SCAN+rVV10, 0.33 (29%) in optB88-vdW and 0.29 (25%) in RPBE. In rev-vdW-DF2, all of them were too strong. RPBE's error is mostly that of NH₃ and two alkanes, which it binds too weakly or not at all. In rev-vdW-DF2, 7 differences between them of over 0.2 eV (0.61 on average) were 25% off, and 100% had the right sign. So rev-vdW-DF2 missed our pass mark (0.2 eV and 25%, with differences under 50% off and 85% right in sign). Trends between faces are barely tested. No measured case had a halogen, a precursor or a large ligand, or was on Mo or a compound.", "In all 26 whole reactions that were checked against tabulated enthalpies (of metal halides, carbonyls and RuO₄), all four methods put the way from the gaseous precursor to the film too far uphill, by a mean 1.6 to 1.9 eV a molecule (47% to 57% of the mean size). Their spread doesn't show this error, and how it's shared among the steps is unknown.", "A random 75 early fragments were searched again, about three times as hard and from another seed. In rev-vdW-DF2 that found a state over 0.1 eV lower (3% of a mean formation energy) in 6 of them, by at most 0.8 eV. The larger ones among them had had about 50 to 65 starts on PET-MAD, where later ones have 112."], "first_starts_that_became_something_else_on_PET-MAD": {"Al* + I*": 3}, "adsorption_energy_eV": {"reaction": "AlI(g) → AlI*", "rev-vdW-DF2": -2.33, "r²SCAN+rVV10": -2.72, "optB88-vdW": -2.31, "RPBE": -2.18, "range": "0.54 eV, 23% of their mean size (0.41 eV without RPBE)", "signs": "agree"}, "formation_energy_eV": {"reaction": "Al(solid) + HI(g) → AlI* + 0.5 H2(g)", "rev-vdW-DF2": -1.84, "r²SCAN+rVV10": -1.86, "optB88-vdW": -1.99, "RPBE": -1.78, "range": "0.21 eV, 11% of their mean size (0.15 eV without RPBE)", "signs": "agree"}, "desorption": {"about": "Whole, by detailed balance with an ideal gas, assuming that every collision sticks with no barrier, on 15 sites a nm². It may react sooner. The adsorbate's atoms vibrate harmonically on a rigid slab, with imaginary modes and those under 50 cm⁻¹ raised to that, which understates the entropy of what is loosely bound.", "°C": [200, 300, 400], "rev-vdW-DF2_zero_point_change_on_adsorbing_eV": 0.04, "free_energy_of_adsorption_at_10_Pa_eV": {"rev-vdW-DF2": [-1.09, -0.84, -0.6], "r²SCAN+rVV10": [-1.48, -1.23, -0.99], "optB88-vdW": [-1.08, -0.83, -0.58], "RPBE": [-0.94, -0.7, -0.45]}, "log10_rate_constant_per_s": {"rev-vdW-DF2": [-7.8, -3.7, -0.8], "r²SCAN+rVV10": [-11.9, -7.1, -3.7], "optB88-vdW": [-7.6, -3.5, -0.6], "RPBE": [-6.2, -2.3, 0.4], "range": [5.7, 4.8, 4.1], "range_without_RPBE": [4.3, 3.6, 3.1]}}, "in_rev-vdW-DF2": {"bonded": "Al to 4 Al", "bonds_to_the_slab_Å": {"Al1–Al(s)": [2.66, 2.67, 2.67, 2.75]}, "own_bonds_Å": {"Al1–I2": 2.54}, "bader_charge_e": -0.23, "bader_charges_e": {"Al1": 0.5, "I2": -0.73}, "work_function_eV": {"clean": 3.87, "with_it": 4.76}, "largest_move_of_a_slab_atom_Å": 0.44, "wavenumbers_cm-1": "17 19 87 169 175 382", "poses_and_their_eV_above_it_on_the_structures_mesh": [["Al to 4 Al", 0.0], ["Al to 4 Al", 0.08], ["Al to 4 Al; I to 1 Al", 0.09], ["Al to 4 Al; I to 1 Al", 0.27]], "structure_Å": "Al1 0.00 0.00 2.00; I2 0.31 0.51 4.46; Al(s) 0.97 1.62 0.01; Al(s) -1.02 -1.70 0.23; Al(s) -1.66 1.02 0.17; Al(s) 1.68 -0.98 0.17"}, "run_times": ["a search for a fragment's poses with the learned potential PET-MAD (92 atoms): 227 s on 16 vCPUs (Intel Xeon).", "relaxations with a learned potential, and not DFT (92 atoms): 5 s on one shared H100.", "rev-vdW-DF2 relaxation of a slab, 6 runs (90 to 92 atoms): 31 to 154 s each on 16 vCPUs (AMD EPYC, Intel Xeon).", "rev-vdW-DF2 single point on a slab, with a search for lower electronic states, 4 runs (90 to 92 atoms): 43 to 650 s each on 16 vCPUs (AMD EPYC, Intel Xeon).", "r²SCAN+rVV10 single point on a slab, with a search for lower electronic states, 2 runs (90 to 92 atoms): 135 to 295 s each on 16 vCPUs (AMD EPYC, Intel Xeon).", "optB88-vdW single point on a slab, with a search for lower electronic states, 2 runs (90 to 92 atoms): 32 to 46 s each on 16 vCPUs (AMD EPYC).", "RPBE single point on a slab, with a search for lower electronic states, 2 runs (90 to 92 atoms): 42 to 68 s each on 16 vCPUs (AMD EPYC, Intel Xeon).", "rev-vdW-DF2 force constants of an adsorbate by finite differences in the DFT code (92 atoms): 520 s on 16 vCPUs (Intel Xeon)."]}